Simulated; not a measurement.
{"formula": "KNaWF6", "space_group": "P-31c", "property": "effective masses", "method": {"name": "r²SCAN+U without spin–orbit coupling or phonons, as the bare bands' conductivity masses, averaged over each edge's carriers at 300 K", "program": "The DFT code and BoltzTraP2 26.3.1"}, "notes": ["A carrier's mass is the harmonic mean over directions.", "The distance to the next band is the least at one k-point, among the states within 0.1 eV of the edge.", "A density-of-states mass is that of one band with both spins which would hold as many carriers.", "Spin–orbit coupling on its heavy atoms can change the masses markedly.", "The moments are held in their order, which a real crystal may have lost at 300 K. Another order, even of nearly the same energy, can halve or double a heavy mass.", "Values are capped at 50 mₑ. A heavier mass is only rough, and the interpolation's noise can make it far too light.", "These masses can depend strongly on the U, and with the same U two codes differed by a quarter in one of our tests. Real carriers in such a crystal may hop as small polarons, which are left out.", "The remaining notes are on the crystal's structure and ground state.", "The gap in r²SCAN+U may be too narrow, but a U on Mo or W can also open a gap in a crystal that is really a metal.", "The magnetic orders were compared without spin–orbit coupling, which is strong on W, and can change which is lowest.", "r²SCAN+U can choose the wrong magnetic order, or give one to a crystal that really has none."], "caution": "Some of these results are doubtful; see the notes after them.", "values": {"electron_mass_mₑ": "over 50", "electron_masses_by_direction_mₑ": {"in the ab plane": "over 50", "along c": "over 50"}, "electron_density_of_states_mass_mₑ": 16, "effective_density_of_conduction_states_at_300_K_per_cm3": 1.5e+21, "conduction_bottom_at": "Γ", "distance_to_the_next_conduction_band_of_its_spin_eV": 0.0, "distance_to_the_conduction_bottom_of_the_other_spin_eV": 0.93, "hole_mass_mₑ": "over 50", "hole_masses_by_direction_mₑ": {"in the ab plane": "over 50", "along c": "over 50"}, "hole_density_of_states_mass_mₑ": 22, "effective_density_of_valence_states_at_300_K_per_cm3": 2.6e+21, "valence_top_at": "Γ", "distance_to_the_next_valence_band_of_its_spin_eV": 0.0, "distance_to_the_valence_top_of_the_other_spin_eV": "over 3"}, "structure": {"cell": {"a": 5.709, "c": 11.029}, "sites": [["K", "2b", 0, 0, 0], ["Na", "2c", "1/3", "2/3", 0.25], ["W", "2d", "2/3", "1/3", 0.25], ["F", "12i", 0.0428, 0.3877, 0.6474]], "relaxed_in": "r²SCAN+U (U = 3 eV on W)", "starting_structure": "a calculated one from the Alexandria database"}, "ground_state": {"method": "r²SCAN+U", "program": "dft", "energy_above_hull_meV_per_atom": 24, "magnetic_order": "ferromagnetic", "kind_of_order_is_decided_in_this_method": false}, "notes_on_the_results": {"notes": ["Electrons, whose edge lies at Γ: 130 mₑ in the ab plane and 56 along c, with a harmonic mean of 90. Their density-of-states mass, that of one band with both spins which would hold as many carriers as all their valleys do, is 15.6 mₑ. At the edge's own wavevector, the next band of its spin lies 0.04 eV higher. Among the states within 0.1 eV of the edge, that vertical distance falls to zero. The other spin's edge lies about 0.93 eV higher.", "Holes, whose edge lies at Γ: 59 mₑ in the ab plane and 110 along c, with a harmonic mean of 69. Their density-of-states mass, that of one band with both spins which would hold as many carriers as all their valleys do, is 22.3 mₑ. Two bands of one spin meet at the edge, to within 5 meV. The other spin's edge lies about 3.90 eV lower.", "A check of the slopes at some points suggests that the interpolation makes the holes about 12% too heavy.", "The remaining notes are on the crystal's structure and ground state.", "The lowest calculated mixture of competing phases rests on the fitted energy of W, with which that metal's compounds are usually off by 0.1 eV for each of its atoms, and seldom by over 0.3. Alloys and other metal-rich compounds of W are left out in r²SCAN+U, and one of them might lower the mixture.", "The magnetic order is undecided, since the lowest states are too close to rank with confidence."], "on_the_method": {"known_error": "We have no test on magnets or on bands as narrow as its electrons' and holes', whose masses depend strongly on the functional and the U, and whose real carriers often hop as small polarons."}}, "run_times": {"this_property": ["r²SCAN+U single point with band energies, 4 runs (18 atoms, 150 k-points, spin-polarised): from 10 s (bands at 35 k-points) to 93 s (bands at 320 k-points) on 16 vCPUs, summing to 2.8 min.", "BoltzTraP2, band interpolation and Boltzmann transport (18 atoms, 6 bands, 35 irreducible k-points): 5 s on 4 vCPUs (AMD EPYC).", "Together these used 45 vCPU-minutes."]}}